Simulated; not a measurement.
{"formula": "PbSnTe2", "space_group": "R3m", "property": "point defect", "of": {"defect": "Sb on Sn's site"}, "method": {"name": "r²SCAN+rVV10 supercell at one k-point, searched from several starting structures in PBEsol, corrected for its size, and set against HSE06's band edges", "program": "VASP 6.6.1, with our DFT code for the band edges and the permittivity, and pydefect 0.10.1 for the correction", "known_error": "Twenty donors' levels were 0.15 eV from measured ones on average, but the seven deeper than 0.1 eV were 0.4 off and the worst 1.4; formation energies were 0.5 eV off for Schottky and Frenkel pairs, nearly all in halides, and a like calculation of neutral oxygen vacancies was 0.8 eV off."}, "notes": ["Charges from +1 to −1 were calculated, in a supercell of 48 atoms whose images lie 12.2 Å apart. There, at one mean-value k-point, away from Γ, VASP relaxed ten defect structures with PBEsol, and then, with r²SCAN+rVV10, the best at each charge that the defect held. A relaxation stops, often at its first step in the second functional, once it is predicted to gain under 4 meV more in the first or 8 meV in the second, and that gain is counted. One that runs out of steps may have up to 50 meV left. The size correction (after Kumagai and Oba) uses a static permittivity of 37 to 45 by axis.", "Only the nearest neighbours are listed, so longer bonds may be left out.", "The remaining notes are on the crystal's structure and ground state.", "Without spin–orbit coupling, the gap in r²SCAN+rVV10 of a compound of Pb, Bi or Po can be far wider than the real one, as it is in PbTe and Bi₂Te₃.", "With spin–orbit coupling a gap in r²SCAN+rVV10 is usually too narrow, so it needn't be nearer the real one than the gap without."], "caution": "Some of these results are doubtful; see the notes after them.", "structure": {"cell": {"a": 4.42, "c": 24.235}, "sites": [["Pb", "3a", 0, 0, 0], ["Sn", "3a", 0, 0, 0.172], ["Te", "3a", 0, 0, 0.5937], ["Te", "3a", 0, 0, 0.7713]], "relaxed_in": "r²SCAN+rVV10", "starting_structure": "a calculated one from the Alexandria database"}, "values": {"host_band_gap_eV": 0.53, "stable_charges": [1, -1], "further_charges_may_be_stable": true, "transition_levels": [{"charges": "+1/-1", "above_valence_band_eV": 0.32, "below_conduction_band_eV": 0.21}], "formation_energy_with_fermi_level_at_valence_band_top_eV": {"+1": 0.17, "-1": 0.8}, "formation_energy_with_fermi_level_in_mid_gap_eV": 0.43, "growth_for_these_energies": {"favours_the_defect": "most", "chemical_potentials_from_elements_at_0_K_eV": {"Sb": 0.0, "Sn": -0.34}, "in_equilibrium_with": ["the phases into which the crystal would decompose, in its place", "elemental Sb", "solid SnTe from the Materials Project", "solid SnSb₆Te₁₀ (structure by analogy)"]}}, "ground_state": {"method": "r²SCAN+rVV10", "program": "our DFT code", "energy_above_hull_meV_per_atom": 58, "magnetic_order": "none"}, "notes_on_the_results": {"notes": ["Aligned by the mean electrostatic potential, HSE06's valence-band top lies 0.09 eV below r²SCAN+rVV10's, and its conduction-band bottom 0.10 eV above r²SCAN+rVV10's, whose gap is 0.34 eV with the supercell's settings. Spin–orbit coupling is left out, and may narrow that gap by up to about 1 eV. Unless it is said below, a deep level stays put while those edges move, so its depth changes by that edge's shift.", "The level (+1/−1) is where those two charges cross, but the charge 0 may be stable between them, since not every starting structure settled in the search for a distortion that traps its electron. The charge of −1 may not be stable at all, since the state at a charge of 0 may lie lower.", "At a charge of +1, it has 6 Te at 2.92 to 3.34 Å, where Sn had 6 Te at 3.03 to 3.33 Å. At a charge of −1, it has 6 Te at 2.99 to 3.26 Å, where Sn had 6 Te at 3.03 to 3.33 Å.", "These energies put the crystal 58 meV per atom above its competing phases of other formulas, so it is taken as level with them, which narrows the chemical potentials' range or fixes them.", "Not every starting structure settled in the search for a distortion that traps an electron at a charge of +1, so a lower state at a charge of 0 may have been missed.", "These further numbers aren't settled. A state at a charge of 0 isn't counted, since some of the charge is in a band. If it is counted, then by r²SCAN+rVV10's own states, at +1, 0 and −1, the metastable (+1/0) lies 0.12 eV below the conduction-band bottom. A carrier in a wide orbital is counted from its band edge there, and moves with it from r²SCAN to HSE06. The energy of so spread an electron depends on the cell. At its one k-point, the perfect crystal's lowest empty level lies 0.02 eV above the conduction-band bottom.", "No growth is in equilibrium with so unstable a crystal. Its own atoms' chemical potentials are on average 0.06 eV higher than those that are used, and one element's may be many times that, which would shift the formation energies, but not the levels.", "The remaining notes are on the crystal's structure and ground state.", "Another structure of this formula, one from the Materials Project in space group R-3m, lies 53 meV per atom below the crystal."]}, "run_times": {"this_property": ["Our DFT code, r²SCAN single point, 2 runs (4 atoms): 5 s (75 k-points) and 8 s (338 k-points) on 4 vCPUs (AMD EPYC).", "Our DFT code, r²SCAN single point with band energies, 5 runs (4 atoms, 196 k-points): from 5 s (bands at 4 k-points) to 13 s (bands at 99 k-points) on 4 vCPUs (AMD EPYC), summing to 41 s.", "Our DFT code, HSE06 single point with band energies (4 atoms, 108 k-points, bands at 9 k-points): 86 s on 16 vCPUs (AMD EPYC).", "Our DFT code, r²SCAN DFPT Γ-point phonons, permittivity and Born charges with their ground state (4 atoms, 196 k-points, 784-point k-mesh for the density and further k-points of its own for the field's response): 44 s on 16 vCPUs (AMD EPYC).", "pydefect, finite-size charge corrections, 10 runs: 2 to 4 s each on 4 vCPUs, summing to 28 s.", "Its runs, timed or not, include those on the perfect crystal, and any on an element, but not those behind its hull of competing phases."]}}